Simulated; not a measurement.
{"formula": "Sm2O2Te", "space_group": "I4/mmm", "property": "effective masses", "method": {"name": "r²SCAN without spin–orbit coupling or phonons, as the bare bands' conductivity masses, averaged over each edge's carriers at 300 K", "program": "Our DFT code and BoltzTraP2 26.3.1", "known_error": "We have no test with 4f electrons in the core, and in our tests against HSE06 with spin–orbit coupling, r²SCAN's mean masses were 8% off for the electrons of 12 semiconductors and 13% off for the holes of nine, which were mostly too light."}, "notes": ["A carrier's mass is the harmonic mean over directions.", "The distance to the next band is the least at one k-point, among the states within 0.1 eV of the edge.", "Spin–orbit coupling on its heavy atoms can change the masses markedly.", "Real 4f levels, which are left out, can lie within the gap, and then take the place of a band edge.", "Coordinates of k are in the reciprocal axes of the conventional cell.", "The remaining notes are on the crystal's structure and ground state.", "Sm is calculated as trivalent, with its 4f electrons held in the core, so their moment and levels are left out. Its PAW file is pslibrary's, regenerated with an added f projector that was set by agreement with VASP.", "The gap in r²SCAN is typically 20 to 30% too narrow, by our tests.", "The ground state's values with spin–orbit coupling are our DFT code's without it, plus the changes that VASP finds in r²SCAN, since our DFT code can't add it with our PAW files that hold 4f electrons in the core."], "values": {"electron_mass_mₑ": 2.9, "electron_masses_by_direction_mₑ": {"in the ab plane": 2.0, "along c": 24}, "electron_density_of_states_mass_mₑ": 5.9, "effective_density_of_conduction_states_at_300_K_per_cm3": 3.6e+20, "conduction_bottom_at": "zone-boundary point k = (0.5, 0.5, 0)", "distance_to_the_next_conduction_band_eV": 1.24, "hole_mass_mₑ": 0.49, "hole_masses_by_direction_mₑ": {"in the ab plane": 0.35, "along c": 3.4}, "hole_density_of_states_mass_mₑ": 2.7, "effective_density_of_valence_states_at_300_K_per_cm3": 1.1e+20, "valence_top_at": "near k = (0.4, 0, 0)", "distance_to_the_next_valence_band_eV": 1.1}, "structure": {"cell": {"a": 4.003, "c": 12.748}, "sites": [["Sm", "4e", 0, 0, 0.339], ["O", "4d", 0, 0.5, 0.25], ["Te", "2a", 0, 0, 0]], "relaxed_in": "r²SCAN", "starting_structure": "a measured one from the Crystallography Open Database"}, "ground_state": {"method": "r²SCAN", "program": "our DFT code", "energy_above_hull_meV_per_atom": 0, "magnetic_order_without_4f_moments": "none"}, "run_times": {"this_property": ["Our DFT code, r²SCAN single point with band energies, 7 runs (5 atoms, 100 k-points): from 3 s (bands at 1 k-point) to 10 s (bands at 258 k-points) on 4 vCPUs (AMD EPYC), summing to 50 s.", "BoltzTraP2, band interpolation and Boltzmann transport (5 atoms, 3 bands, 789 irreducible k-points): 32 s on 4 vCPUs (AMD EPYC).", "Together these used 5.5 vCPU-minutes."]}}